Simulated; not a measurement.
{"formula": "C15H15F3O", "space_group": "P2_1", "property": "refractive index and optical absorption", "method": {"name": "r²SCAN+rVV10 by independent particles, moved to HSE06's gap, without excitons, local fields, phonons or spin–orbit coupling", "program": "dft", "known_error": "In our tests on three crystals of molecules or rare-gas atoms the refractive index was 6 to 9% too high, partly because their relaxed cells are denser than the measured ones."}, "notes": ["Local fields, which are strong in a molecule or a molecular ion, would lower the index most along its bonds, and can halve the birefringence, though they hardly changed a carbonate's.", "The onsets rest on HSE06's gap, which is too narrow in such crystals, and leave out excitons, which lower a real edge and so take back much of that error, or reverse it. In our two tests, that gap lay 0.3 and 0.4 eV above the measured edge of absorption.", "Coordinates of k are in the reciprocal axes of the conventional cell.", "The remaining notes are on the crystal's structure and ground state.", "In a crystal of molecules, the gap in r²SCAN+rVV10 was typically 35 to 45% narrower than by G₀W₀ in our tests."], "structure": {"cell": {"a": 10.395, "b": 5.326, "c": 12.248, "beta": 113.19}, "sites": [["C", "2a", 0.0057, -0.0013, 0.2225], ["C", "2a", 0.0059, 0.3414, 0.3508], ["C", "2a", 0.0503, 0.7235, 0.7586], ["C", "2a", 0.1191, 0.8868, 0.3107], ["C", "2a", 0.1223, 0.2356, 0.442], ["C", "2a", 0.1486, 0.6103, 0.9617], ["C", "2a", 0.176, 0.0096, 0.4201], ["C", "2a", 0.1714, 0.7926, 0.8718], ["C", "2a", 0.1891, 0.3648, 0.5598], ["C", "2a", 0.2376, 0.3115, 0.1361], ["C", "2a", 0.2753, 0.5, 0.06], ["C", "2a", 0.3099, 0.765, 0.8591], ["C", "2a", 0.3677, 0.2293, 0.2441], ["C", "2a", 0.4245, 0.4328, 0.3282], ["C", "2a", 0.4665, 0.6063, 0.3963], ["H", "2a", 0.0386, 1.0152, 0.6339], ["H", "2a", 0.0835, 0.709, 0], ["H", "2a", 0.1116, 0.4164, 0.5956], ["H", "2a", 0.1639, 0.7132, 0.2959], ["H", "2a", 0.1669, 0.9881, 0.8974], ["H", "2a", 0.1607, 0.3911, 0.167], ["H", "2a", 0.1891, 0.1448, 0.0839], ["H", "2a", 0.24, 0.5396, 0.5517], ["H", "2a", 0.2668, 0.929, 0.4903], ["H", "2a", 0.2683, 0.2466, 0.6243], ["H", "2a", 0.3349, 0.6546, 0.1162], ["H", "2a", 0.3438, 0.4098, 0.0234], ["H", "2a", 0.3407, 0.0727, 0.2888], ["H", "2a", 0.4481, 0.1597, 0.2147], ["H", "2a", 0.5056, 0.7559, 0.4589], ["O", "2a", 0.0617, 0.4065, 0.8899], ["F", "2a", 0.3153, 0.9138, 0.772], ["F", "2a", 0.3343, 0.5287, 0.8327], ["F", "2a", 0.4187, 0.8322, 0.9594]], "relaxed_in": "r²SCAN+rVV10", "starting_structure": "a measured one from the Crystallography Open Database"}, "values": {"refractive_index_at_long_wavelengths": 1.66, "electronic_permittivity": 2.76, "refractive_index_at_589_nm": 1.69, "refractive_index_at_589_nm_by_polarisation": {"at 18° from a": 1.57, "along b": 1.72, "at 41° from c": 1.78}, "birefringence_at_long_wavelengths": 0.186, "birefringence_at_589_nm": 0.207, "abbe_number": 30, "onset_of_direct_absorption_at_1_per_μm_eV": 4.64, "onset_above_band_gap_eV": 0.0, "onset_of_direct_absorption_at_10_per_μm_eV": 4.64, "direct_absorption_at_589_nm_per_μm": 0, "efficiency_of_an_ideal_solar_cell_0.5_μm_thick_by_direct_absorption_percent": 0.0}, "ground_state": {"method": "r²SCAN+rVV10", "program": "dft", "energy_above_hull_meV_per_atom": 232, "magnetic_order": "none"}, "notes_on_the_results": {"notes": ["Every transition is moved up by 0.83 eV, which makes the least direct gap 4.64 eV, as in HSE06. That is also its band gap.", "The transition across r²SCAN+rVV10's least direct gap, at a point near k = (0.46, 0.46, −0.44), is weak: its Kane energy 2|p|²/m is 0.91 eV, as a mean over polarisations. That is summed over the 2 transitions within about 0.03 eV of the lowest. The first transition at that point whose mean Kane energy is 1 eV or more lies 0.84 eV higher. But absorption is strong just above that gap, so the transition across the least direct gap doesn't describe the edge.", "The polarisations' onsets lie close together: their spread, from where one reaches 1 per μm to where all do, is 0.02 eV.", "Up to 12 eV, the mean ε₂, smoothed by 0.1 eV, has peaks of 1.1 at 4.7 eV, 3.3 at 5.6 eV, 1.7 at 6.4 eV and 2.0 at 7.6 eV.", "The remaining notes are on the crystal's structure and ground state.", "Its volume ends 8% smaller than in the measured structure from which it began. The calculation leaves out thermal and zero-point expansion."]}, "run_times": {"this_property": ["HSE06 single point with band energies (68 atoms, 12 k-points, bands at 9 k-points): 45 s on 16 vCPUs (AMD EPYC).", "r²SCAN+rVV10 single point with independent-particle optics (68 atoms, 32 k-points, 16-point k-mesh for the optics, 259 bands, k·p interpolation between the k-points): 2.2 min on 16 vCPUs (Intel Xeon).", "r²SCAN+rVV10 single point with independent-particle optics (68 atoms, 32 k-points, 1 k-point for the optics, 100 empty bands): 39 s on 16 vCPUs (AMD EPYC).", "Together these used 58 vCPU-minutes."]}}